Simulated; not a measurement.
{"formula": "Ba2MgC6O6N6", "space_group": "R-3", "property": "point defect", "of": {"defect": "O on N's site"}, "method": {"name": "r²SCAN supercell at one k-point, searched from several starting structures in PBEsol, relaxed in VASP, given its energies by single points in our DFT code, corrected for its size, and set against HSE06's band edges", "program": "VASP 6.6.1 for the supercells' structures, with our DFT code for their energies, our DFT code for the band edges and the permittivity, and pydefect 0.10.1 for the correction", "known_error": "This sort of defect wasn't checked systematically, but donors' levels deeper than 0.1 eV were 0.4 eV from measured ones on average, and anion vacancies' 0.6 eV; formation energies were 0.5 eV off for Schottky and Frenkel pairs, nearly all in halides, and a like calculation of neutral oxygen vacancies was 0.8 eV off. All those tests but the oxygen vacancies' had VASP's energies for the supercells, and not our DFT code's. The cells weren't relaxed again in our DFT code, which would usually change the energies only slightly. A capture's relaxation and emission peak are more sensitive to that."}, "notes": ["Charges from +1 to −3 were calculated, in a supercell of 84 atoms whose images lie 9.9 Å apart. There, at one mean-value k-point, away from Γ, VASP relaxed 18 defect structures with PBEsol, and then, with r²SCAN, the best at each charge that the defect held. A relaxation stops, often at its first step in the second functional, once it is predicted to gain under 4 meV more in the first or 8 meV in the second, and that gain is counted. One that runs out of steps may have up to 50 meV left. The size correction (after Kumagai and Oba) uses a static permittivity of 6.9 to 8.7 by axis.", "The remaining notes are on the crystal's structure and ground state.", "The gap in r²SCAN is typically 20 to 30% too narrow, by our tests."], "caution": "Some of these results are doubtful; see the notes after them.", "structure": {"cell": {"a": 6.986, "c": 16.975}, "sites": [["Ba", "6c", 0, 0, 0.216], ["Mg", "3a", 0, 0, 0], ["C", "18f", 0.0583, 0.2121, 0.5896], ["O", "18f", 0.0265, 0.7772, 0.0778], ["N", "18f", 0.0595, 0.219, 0.4101]], "relaxed_in": "r²SCAN", "starting_structure": "a measured one from the Crystallography Open Database"}, "values": {"host_band_gap_eV": 5.69, "stable_charges": [1, -1], "further_charges_may_be_stable": true, "transition_levels": [{"charges": "+1/-1", "above_valence_band_eV": 4.21, "below_conduction_band_eV": 1.49}], "formation_energy_with_fermi_level_at_valence_band_top_eV": {"+1": -1.23, "0": 3.04, "-1": 7.19, "-2": 13.05}, "formation_energy_with_fermi_level_in_mid_gap_eV": 1.62, "growth_for_these_energies": {"chemical_potentials_from_elements_at_0_K_eV": {"O": -2.7, "N": 0.0}, "in_equilibrium_with": ["elemental C", "solid MgO from the Materials Project", "solid BaCO₃ from the Materials Project", "solid BaC₂O₂N₂ from the Materials Project"]}, "capture_of_a_carrier": {"charge_before": -1, "captures": "hole", "zero_phonon_line_eV": 4.15, "relaxation_energy_eV": 1.62, "mean_phonon_energy_meV": 98, "huang_rhys_factor": null, "classical_barrier_to_nonradiative_capture_eV": 0.98, "emission_peak_if_radiative_eV": 2.53, "emission_width_at_300_K_eV": 0.96}}, "ground_state": {"method": "r²SCAN", "program": "our DFT code", "energy_above_hull_meV_per_atom": 2, "magnetic_order": "none"}, "notes_on_the_results": {"notes": ["Aligned by the mean electrostatic potential, HSE06's valence-band top lies 0.60 eV below r²SCAN's, and its conduction-band bottom 0.37 eV above r²SCAN's, whose gap is 4.73 eV with the supercell's settings. Unless it is said below, a deep level stays put while those edges move, so its depth changes by that edge's shift.", "The formation energies and levels are from single points in our DFT code with r²SCAN, at the same k-point, on the structures that VASP relaxed: the perfect cell's and the defect's at charges of +1, 0, −1 and −2. The elements' energies are our DFT code's too, as the chemical potentials are. The structures, the spins, the orbitals that decide which states count and the relaxation that follows a capture are VASP's. So are r²SCAN's own gap and band edges above, and the energy by which the perfect crystal traps a carrier, which therefore compares only roughly with the energies here.", "The level (+1/−1) takes more than one electron at once, but there the charge 0 lies 0.06 eV higher, so near that a negative U isn't shown.", "At a charge of +1, it has 2 C at 1.39 Å, where N had 2 C at 1.35 Å. At a charge of −1, it has 1 C at 1.27 Å, where N had 2 C at 1.35 Å (of which 1 C is now 2.45 Å away), and lies 0.8 Å off the site.", "By these energies the crystal can't form from N₂ and O₂ at 1000 K and 1 bar (−1.03 eV for N and −1.10 eV for O), so the growth that needs the least of those gases is taken, whether or not it is the best.", "At a charge of −1 the defect can capture a hole from the valence-band top, which frees 4.15 eV. The atoms then move, and give 1.62 eV to phonons, so the emission peaks at 2.53 eV. Of that relaxation, 0.34 eV is the correction for the cell's size, mostly for the ions' polarisation beyond it. The motion and its forces are only those within the cell. By the forces that set off that motion, the phonons' mean energy is 98 meV, and so the Huang–Rhys factor is 17. That makes the band 0.94 eV wide at half its height in the cold, and 0.96 eV at 300 K. The two states' parabolas cross 0.98 eV up, which is the classical barrier to capture without light. Any error in HSE06's gap passes into these energies. This capture is at the level (0/−1), 4.15 eV above the valence-band top and 1.54 eV below the conduction-band bottom. That isn't among the levels above, since the state at a charge of 0 misses being stable by 0.06 eV where it comes nearest. In that state, with one unpaired electron and 59% of the atoms' spin on three C, it has 2 C at 1.43 Å, where N had 2 C at 1.35 Å. Stiff modes rule the phonons' mean energy, and far softer ones may rule the atoms' motion, so that Huang–Rhys factor can't be trusted. The hole is taken from its band's edge, though by this method it first traps itself in this crystal, by 0.55 eV, which would lower the zero-phonon line by as much. In our tests in GaN, this method's emission peaks were 0.15 to 0.9 eV too low.", "With the Fermi level less than 1.23 eV above the valence-band top its energy is below zero, so it would form until it had pushed the Fermi level back.", "Only the nearest neighbours are listed, so longer bonds may be left out. HSE06 often makes so wide a gap too narrow, by a few tenths of an eV or, in the widest, by over 2 eV, so levels may lie further from one edge or both than is given, and one just inside the true gap may be missed. The edges' error also passes into the formation energies of charged states, and of those with a shallow or localised carrier."]}, "run_times": {"this_property": ["Our DFT code, r²SCAN single point (21 atoms, 50 k-points): 9 s on 4 vCPUs (AMD EPYC).", "Our DFT code, HSE06 single point with band energies (21 atoms, 3×3×3 k-mesh, bands at 2 k-points): 35 s on 16 vCPUs (AMD EPYC).", "Our DFT code, r²SCAN single point with band energies (21 atoms, 98 k-points, bands at 4 k-points): 12 s on 4 vCPUs (AMD EPYC).", "Our DFT code, r²SCAN DFPT Γ-point phonons, permittivity and Born charges with their ground state (21 atoms, 50 k-points, further k-points of its own for the field's response): 28 s on 16 vCPUs (AMD EPYC).", "pydefect, finite-size charge corrections, 21 runs: 2 to 3 s each on 4 vCPUs, summing to 52 s.", "Our DFT code, r²SCAN single point, 5 runs (84 atoms, 1 k-point): from 18 s (charged cell) to 35 s (spin-polarised) on 4 vCPUs (Intel Xeon), summing to 2.2 min.", "Its runs, timed or not, include those on the perfect crystal, and any on an element, but not those behind its hull of competing phases."]}}